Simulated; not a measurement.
{"title": "Si₂H₆(g) → Si₂H₅* + H*, at the two atoms of one dimer (bare Si and bare Sb) on Si(001)-2×1", "sort": "dissociative adsorption", "process": "epitaxy on Si from the vapour, or its doping, pretreatment or contamination", "equation": "Si₂H₆(g) → Si₂H₅* + H*", "surface": "Si(001)-2×1: rows of dimers, eight to a cell. It is clean. The site is the two atoms of one dimer (Si and Sb), which are bare. In the equation, * marks a group on the surface.", "molecules": ["disilane"], "series": [{"series": "dissociative adsorption, as the site's atoms change (reaction: Si₂H₆(g) → Si₂H₅* + H*; crystal: Si; face: (001)-2×1; cover of the other sites: none; site: the two atoms of one dimer)", "what_changes": "the site's atoms", "here": "at the two atoms of one dimer (bare Si and bare Sb)"}, {"series": "dissociative adsorption, as the reaction changes (crystal: Si; face: (001)-2×1; cover of the other sites: none; at the two atoms of one dimer (bare Si and bare Sb))", "what_changes": "the reaction", "here": "Si₂H₆(g) → Si₂H₅* + H*"}], "method": {"slab": "The slab has 7 atomic layers, and was built at the bulk's r²SCAN+rVV10 lattice constants. Its lowest two layers are held, as is the underside's ending of H. The top's reconstruction and cover were chosen, and weren't tested against others. For this record DFT relaxed all but the 64 held atoms of the slab's 144 (Si₁₁₁SbH₃₂), in a periodic cell of 15.37 by 15.37 Å at 90° (2.36 nm²) that is 27.5 Å high.", "dft": "Plane-wave PAW DFT in our DFT code, with a cutoff of 510 eV (around which the plane waves fade out), the single k-point (0.25, 0.25), Gaussian smearing of 0.02 eV and a dipole correction. Each gas is one molecule in a box, at the same cutoff. Structures were converged on r²SCAN+rVV10's own forces, to 0.03 eV/Å unless a doubt says otherwise, by our optimiser, in which a learned potential only chooses the next point. Each energy is then a single point with a search for lower electronic states, magnetic ones included. The values in HSE06-D3(BJ), rev-vdW-DF2 and RPBE are such single points on r²SCAN+rVV10's structures, and not those methods' own minima or saddles. RPBE has no dispersion term, so can put a state that dispersion binds, as it does a large adsorbed molecule, far too high.", "search": "Paths were searched with the potential PET-MAD (PET-MAD-S 1.6, learned from r²SCAN without spin), with D3(BJ) added. From 2 choices of reacting atoms it relaxed 224 poses with the bonds half made, tried to climb from 39 of them to saddles, and drove the bonds from 36 other starts, and found 5 paths, repeats included. The choices were of these sorts: Si₂H₅ goes to the Si atom and H to the Sb atom; Si₂H₅ goes to the Sb atom and H to the Si atom. Some of those tries were on this slab with its other bare atoms of group IV capped by H, since the potential can let them catch the fragments. A saddle from there was only a first guess on the bare slab. 3 of the lowest paths were then tried in DFT. The record gives one that runs downhill from the gas if there is one, and otherwise the lowest, preferring those without side reactions. Each saddle has a negative curvature in DFT, and was followed down on both sides. A lower path, or another reaction altogether, may exist. Any barrier between the gas and the path's start wasn't searched for in DFT.", "zero_point_terms": "They are harmonic, from the vibrations of 14 atoms at and around the reacting bonds, with all the others held. Each is for r²SCAN+rVV10's own states, and needn't suit a method whose value is between others. ", "warnings": "The optimiser's points go through the program's interface for dynamics, which can warn of a trajectory's energy whenever the search jumps to an unrelated structure. A real change of electronic state at a given structure shows against its single point, and is then listed as a doubt."}, "known_errors": ["This sort of step missed our check against measurements. Against 3 measured activation energies of hydrides' and HCl's sticking on Si(001) and Ge(001), with zero-point terms added and the lowest of our mechanisms for each, r²SCAN+rVV10 was off by 0.33 eV on average (98% of their mean size), and too low in each. On the same structures the error was 0.26 eV (77%) in HSE06-D3(BJ), 0.21 eV (62%) in rev-vdW-DF2, 0.19 eV (57%) in RPBE. An apparent activation energy of sticking is only a rough measure of the saddle's energy from the gas.", "In 94 random steps of this kind, a second search with two to four times the tries found a path more than 0.1 eV lower, or one with no barrier, in 6, where barriers averaged 1.0 eV. Six slower ones hadn't ended, and neither search can find a mechanism that wasn't among its routes.", "On our structures, mostly of non-metals, VASP's single points repeated 133 of r²SCAN+rVV10's barriers to 0.008 eV on average (1% of their mean size), and 159 reaction energies to 0.012 eV (1%). A finer k-mesh moved such values by under 0.01 eV on average (under 1%), and by 0.17 eV at most.", "Energies are electronic ones, extrapolated to no smearing, with no zero-point, thermal or entropy terms and no spin–orbit coupling. They hold for this slab and coverage, and the slab's size wasn't varied for this case."], "doubts": ["Some of these results are doubtful; see the notes after them."], "reacting_bonds": {"site_and_mechanism": "Si₂H₅ goes to the Sb atom and H to the Si atom", "bonds_to_form": ["Si146–Sb12", "H147–Si11"], "bonds_to_break": ["Si146–H147"]}, "outcome": "One saddle was found on the path. After that the atoms had to be dragged into the product's bonding, and fell out of it when they were let go, so the path's end is no minimum.", "values": [{"quantity": "barrier, for a part of the step", "definition": "The energy of the saddle less that of the adsorbed complex. The path itself starts 0.11 eV above the latter, and no barrier between those two was calculated.", "eV": {"r²SCAN+rVV10": 0.34, "HSE06-D3(BJ)": 0.4, "rev-vdW-DF2": 0.31, "RPBE": 0.26}, "agreement": "The slab's 3 methods with dispersion span 0.09 eV, or 26% of r²SCAN+rVV10's value.", "zero_point_term_to_add_eV": {"r²SCAN+rVV10": -0.06}}, {"quantity": "saddle's energy from the gas, for a part of the step", "definition": "The energy of the saddle less that of the reactants apart. It's negative where the saddle lies below the gas's level.", "eV": {"r²SCAN+rVV10": -0.29, "HSE06-D3(BJ)": -0.43, "rev-vdW-DF2": -0.29, "RPBE": 0.4}, "agreement": "The slab's 3 methods with dispersion agree on the sign, and span 0.14 eV, or 48% of r²SCAN+rVV10's value. RPBE, without dispersion, has the opposite sign to r²SCAN+rVV10.", "zero_point_term_to_add_eV": {"r²SCAN+rVV10": -0.04}}, {"quantity": "adsorption energy", "definition": "The energy of the adsorbed complex less that of the reactants apart. It's negative where the gas binds, before it reacts. Only places near the reacting sites were searched.", "eV": {"r²SCAN+rVV10": -0.63, "HSE06-D3(BJ)": -0.83, "rev-vdW-DF2": -0.6, "RPBE": 0.14}, "agreement": "The slab's 3 methods with dispersion agree on the sign, and span 0.23 eV, or 37% of r²SCAN+rVV10's value. RPBE, without dispersion, has the opposite sign to r²SCAN+rVV10.", "zero_point_term_to_add_eV": {"r²SCAN+rVV10": 0.02}}, {"quantity": "reaction energy to the lowest product found", "definition": "The same equation's energy, to the lowest product of a separate search over sites and conformers, which a learned potential proposed and DFT relaxed. No path to that product was calculated. This case's series take this value. Its route or site, before it relaxed: Si₂H₅ goes to the Sb atom and H to the Si atom. In it Si11 is bonded to H147, Si27, Si23 and Sb12; Sb12 is bonded to Si146, Si28, Si24 and Si11; Si146 is bonded to H148, H149, Si145 and Sb12; H147 is bonded to Si11.", "eV": {"r²SCAN+rVV10": -1.03, "HSE06-D3(BJ)": -1.27, "rev-vdW-DF2": -0.91, "RPBE": -0.26}, "agreement": "The slab's 3 methods with dispersion agree on the sign, and span 0.36 eV, or 35% of r²SCAN+rVV10's value. RPBE, without dispersion, has the same sign as r²SCAN+rVV10."}], "notes": ["Where two minima follow each other on the path, the saddle between them wasn't located. They can differ in conformation or in bonding.", "No rate is given, since the barrier or the vibrations that were calculated don't support one.", "HSE06-D3(BJ)'s values are less sure, since the program warned of the surface before the step, the saddle, intermediate 1 and the adsorbed complex (dispersion reference change)."], "states": {"about": "All of these are r²SCAN+rVV10's, unless a key names another method. An atom's number is its place in the cell, and a bonded neighbour is any atom within about 1.3 times the sum of the covalent radii, which at a saddle can be a mere contact. Energies count from the surface before the step, with any arriving gas far away. An imaginary wavenumber is from DFT's curvature along a direction that the optimiser's model gave, so its size is a lower limit. Stiff vibrations are the harmonic ones above 1300 cm⁻¹, of the atoms around the reacting bonds alone. Bader's charges are left out where their basins were doubtful, and on a slab with covalent bonds between like atoms, where their signs can mislead. Löwdin's are on another scale, and are too positive by the electrons that their orbitals miss, as their mean shows. Atoms' moments are Hirshfeld's. A slab's gap and edges are those of the whole thin slab at its k-points, surface states and underside included, so they aren't the material's own. Those points omit Γ, so they can overstate even the slab's gap, and serve only to compare states. Where a molecule has no bound empty level, its LUMO is a state of its box. The dipole is the whole cell's, and is positive where its positive end is on top.", "in_order": [{"state": "the surface before the step", "is": "a minimum", "bonded_neighbours_Å": {"Si11": "Si27 2.34, Si23 2.34, Sb12 2.65", "Sb12": "Si24 2.62, Si28 2.62, Si11 2.65"}, "loewdin_charges_e": {"Si11": 0.03, "Sb12": 0.14, "mean of all atoms": 0.04}, "moments_muB": {"cell": 1.0, "Si11": 0.58}, "gap_eV": {"r²SCAN+rVV10": 0.49, "HSE06-D3(BJ)": 0.82}, "band_edges_from_the_vacuum_eV": {"r²SCAN+rVV10": {"highest_filled": -5.18, "lowest_empty": -4.69}, "HSE06-D3(BJ)": {"highest_filled": -5.3, "lowest_empty": -4.48}}, "dipole_e_Å": -0.27}, {"state": "the arriving gas", "is": "a molecule of Si₂H₆", "lengths_Å": {"Si146–H147": 1.48}, "stiff_vibrations_per_cm": [2209, 2214, 2215, 2216, 2224, 2225], "bonded_neighbours_Å": {"Si146": "H149 1.48, H148 1.48, H147 1.48, Si145 2.34", "H147": "Si146 1.48"}, "loewdin_charges_e": {"Si146": 0.4, "H147": -0.07, "mean of all atoms": 0.05}, "homo_lumo_gap_eV": {"r²SCAN+rVV10": 7.19, "HSE06-D3(BJ)": 7.45}}, {"state": "the adsorbed complex", "is": "a minimum off the path, the lowest that was found with the gas whole, which may lie at another site", "energy_eV": -0.63, "lengths_Å": {"Si146–H147": 1.48, "H150–Si6": 1.78, "Si145–Si6": 3.13}, "stiff_vibrations_per_cm": [1836, 2209, 2221, 2227, 2229, 2249], "bonded_neighbours_Å": {"Si6": "H150 1.78, Si18 2.35, Si22 2.35, Si5 2.40", "Si145": "H151 1.48, H152 1.48, H150 1.56, Si146 2.34", "Si146": "H148 1.48, H147 1.48, H149 1.48, Si145 2.34", "H147": "Si146 1.48", "H150": "Si145 1.56, Si6 1.78"}, "loewdin_charges_e": {"Si6": 0.24, "Si145": 0.5, "Si146": 0.4, "H147": -0.05, "H150": -0.09, "mean of all atoms": 0.04}, "moments_muB": {"cell": 1.0, "Si11": 0.55}, "gap_eV": {"r²SCAN+rVV10": 0.55, "HSE06-D3(BJ)": 0.88}, "dipole_e_Å": 0.09, "other_bonds_since_the_reactants": "Si6–H150 formed"}, {"state": "the path's start", "is": "a minimum", "energy_eV": -0.52, "lengths_Å": {"Si146–Sb12": 4.25, "H147–Si11": 2.95, "Si146–H147": 1.48}, "other_bonds_since_the_reactants": "Si8–H150 formed"}, {"state": "the saddle", "is": "a saddle", "energy_eV": -0.29, "lengths_Å": {"Si146–Sb12": 3.97, "H147–Si11": 1.96, "Si146–H147": 1.61}, "angles_deg": {"H147–Si146–Sb12": 51, "Si146–H147–Si11": 160}, "imaginary_wavenumber_per_cm": 227, "stiff_vibrations_per_cm": [1677, 2116, 2172, 2210, 2221], "bonded_neighbours_Å": {"Si11": "Si23 2.33, Si27 2.36, Sb12 2.65", "Sb12": "Si24 2.60, Si28 2.60, Si11 2.65", "Si146": "H148 1.48, H149 1.50, H147 1.61, Si145 2.34", "H147": "Si146 1.61"}, "loewdin_charges_e": {"Si11": 0.1, "Sb12": 0.1, "Si146": 0.34, "H147": -0.08, "mean of all atoms": 0.04}, "moments_muB": {"cell": 1.0, "Si11": 0.2}, "gap_eV": {"r²SCAN+rVV10": 0.08, "HSE06-D3(BJ)": 0.21}, "dipole_e_Å": 0.02, "other_bonds_since_the_reactants": "Si8–H150 formed"}, {"state": "intermediate 1", "is": "a minimum", "energy_eV": -2.27, "lengths_Å": {"Si146–Sb12": 5.01, "H147–Si11": 1.49, "Si146–H147": 3.99}, "stiff_vibrations_per_cm": [1686, 2155, 2200, 2215, 2222, 2249], "bonded_neighbours_Å": {"Si11": "H147 1.49, Si23 2.35, Si27 2.35, Sb12 2.66", "Sb12": "Si24 2.61, Si28 2.62, Si11 2.66", "Si146": "H148 1.48, H149 1.49, Si145 2.34, Si7 2.35", "H147": "Si11 1.49"}, "loewdin_charges_e": {"Si11": 0.15, "Sb12": 0.09, "Si146": 0.27, "H147": -0.05, "mean of all atoms": 0.04}, "moments_muB": {"cell": -1.0, "Si3": -0.55}, "gap_eV": {"r²SCAN+rVV10": 0.32, "HSE06-D3(BJ)": 0.61}, "dipole_e_Å": 0.18, "other_bonds_since_the_reactants": "Si7–Si146 and Si8–H150 formed"}, {"state": "the path's end", "is": "no minimum, but the point to which the atoms were dragged", "energy_eV": -0.95, "lengths_Å": {"Si146–Sb12": 3.1, "H147–Si11": 1.48, "Si146–H147": 3.27}, "other_bonds_since_the_reactants": "Si7–Si146 and Si8–H150 formed"}]}, "structures": {"about": "Positions in Å of the reacting groups and the atoms that hold them, with the vacuum along +z. The slab is periodic in its plane, so two bonded atoms may be printed a cell apart. The minima and saddles are r²SCAN+rVV10's.", "the path's start": "Si8 10.58 3.81 14.69; Si11 8.30 7.69 14.92; Sb12 10.90 7.69 15.43; Si23 7.79 5.68 13.81; Si24 11.40 5.78 13.73; Si27 7.80 9.68 13.79; Si28 11.42 9.60 13.73; Si145 10.85 3.65 17.64; Si146 9.22 5.16 18.40; H147 8.82 6.12 17.36; H148 8.06 4.38 18.90; H149 9.83 5.91 19.54; H150 11.40 4.06 16.23; H151 12.13 3.69 18.39; H152 10.41 2.24 17.49", "the saddle": "Si8 10.66 3.83 14.67; Si11 8.37 7.62 14.87; Sb12 10.96 7.67 15.41; Si23 7.79 5.71 13.67; Si24 11.45 5.79 13.68; Si27 7.78 9.67 13.84; Si28 11.44 9.60 13.73; Si145 10.40 3.99 17.61; Si146 8.54 5.41 17.60; H147 8.17 6.46 16.43; H148 7.41 4.67 18.20; H149 8.92 6.48 18.59; H150 11.25 4.14 16.28; H151 11.52 4.21 18.57; H152 10.03 2.56 17.57"}, "notes_on_the_results": {"doubts": ["The program warned of the lowest product in HSE06-D3(BJ) (dispersion reference change)."]}, "run_times": ["relaxations with the learned potential PET-MAD and D3(BJ) (144 atoms): 79 s on 8 vCPUs (AMD EPYC).", "r²SCAN+rVV10 relaxation in our DFT code, with the learned potential PET-MAD choosing the steps, 12 runs (144 to 152 atoms): 302 to 2,509 s each on 16 vCPUs (AMD EPYC, Intel Xeon, Intel Xeon 6975P-C, Intel Xeon Platinum 8488C).", "r²SCAN+rVV10 single point in our DFT code, with a search for lower electronic states, 16 runs (144 to 152 atoms): 114 to 928 s each on 16 vCPUs (AMD EPYC, Intel Xeon).", "search for the step's paths with the learned potential PET-MAD and D3(BJ), 2 runs (152 to 166 atoms): 5,595 to 8,665 s each on 16 vCPUs (AMD EPYC).", "r²SCAN+rVV10 relaxation of a molecule in our DFT code, with the learned potential PET-MAD choosing the steps (8 atoms): 16 s on 8 vCPUs (AMD EPYC).", "r²SCAN+rVV10 single point of a molecule in our DFT code, with a search for lower electronic states (8 atoms): 25 s on 8 vCPUs (AMD EPYC).", "r²SCAN+rVV10 search for saddles and their ends in our DFT code, with the learned potential PET-MAD choosing the steps (152 atoms): 11,347 s on 16 vCPUs (AMD EPYC).", "rev-vdW-DF2 single point of a molecule in our DFT code, with a search for lower electronic states (8 atoms): 11 s on 8 vCPUs (AMD EPYC).", "RPBE single point of a molecule in our DFT code, with a search for lower electronic states (8 atoms): 6 s on 8 vCPUs (AMD EPYC).", "HSE06-D3(BJ) single point of a molecule in our DFT code, with a search for lower electronic states (8 atoms): 13 s on 8 vCPUs (AMD EPYC).", "rev-vdW-DF2 single point in our DFT code, with a search for lower electronic states, 2 runs (144 to 152 atoms): 126 to 164 s each on 16 vCPUs (AMD EPYC).", "RPBE single point in our DFT code, with a search for lower electronic states, 2 runs (144 to 152 atoms): 78 to 111 s each on 16 vCPUs (AMD EPYC).", "HSE06-D3(BJ) single point in our DFT code, with a search for lower electronic states (144 atoms): 27 s on one H200.", "rev-vdW-DF2 single points on 3 structures in our DFT code, with a search for lower electronic states (152 atoms): 460 s on 16 vCPUs (AMD EPYC).", "RPBE single points on 3 structures in our DFT code, with a search for lower electronic states (152 atoms): 381 s on 16 vCPUs (AMD EPYC).", "HSE06-D3(BJ) single points on 3 structures in our DFT code, with a search for lower electronic states (152 atoms): 68 s on one H200.", "r²SCAN+rVV10 force constants by finite differences in our DFT code, 4 runs (144 to 152 atoms): 1,509 to 3,282 s each on 16 vCPUs (AMD EPYC).", "r²SCAN+rVV10 force constants by finite differences in our DFT code (8 atoms): 80 s on 8 vCPUs (AMD EPYC).", "search for the lowest product with the learned potential PET-MAD and D3(BJ) (152 atoms): 578 s on 16 vCPUs (AMD EPYC).", "HSE06-D3(BJ) single point in our DFT code, with a search for lower electronic states (152 atoms): 960 s on 16 vCPUs (AMD EPYC)."]}